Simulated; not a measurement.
{"title": "SiH₄(g) + H* → SiH₃* + H₂(g), at a surface N atom on H-covered GaN(000-1)", "sort": "exchange with a surface group", "process": "epitaxy on GaN from the vapour, or its doping, pretreatment or contamination", "equation": "SiH₄(g) + H* → SiH₃* + H₂(g)", "surface": "H-covered GaN(000-1): the face that ends in N. Three top atoms in four bear H. The site is a surface N atom. In the equation, * marks a group on the surface.", "molecules": ["silane"], "series": [{"series": "exchange with a surface group, as the face changes (reaction: SiH₄(g) + H* → SiH₃* + H₂(g); crystal: GaN; cover of the other sites: H)", "what_changes": "the face", "here": "(000-1), at a surface N atom, with one top atom in four uncovered"}, {"series": "exchange with a surface group, as the reaction changes (crystal: GaN; face: (000-1); cover of the other sites: H; at a surface N atom, with one top atom in four uncovered)", "what_changes": "the reaction", "here": "SiH₄(g) + H* → SiH₃* + H₂(g)"}, {"series": "exchange with a surface group, as the crystal changes (reaction: SiH₄(g) + H* → SiH₃* + H₂(g); face: (000-1); cover of the other sites: H)", "what_changes": "the crystal", "here": "GaN, at a surface N atom, with one top atom in four uncovered"}], "method": {"slab": "The slab has 8 atomic layers, and was built at the bulk's r²SCAN+rVV10 lattice constants. Its lowest two layers are held, as is the underside's ending of H on three dangling bonds in four and NH₃ on the fourth. The top's reconstruction and cover were chosen, and weren't tested against others. For this record DFT relaxed all but the 45 held atoms of the slab's 126 (Ga₄₈N₅₁H₂₇), in a periodic cell of 11.01 by 11.01 Å at 120° (1.05 nm²) that is 27.5 Å high.", "dft": "Plane-wave PAW DFT in our DFT code, with a cutoff of 510 eV (around which the plane waves fade out), a 2×2 mesh of k-points shifted from Γ by 0.5 and 0.5 of a step, Gaussian smearing of 0.02 eV and a dipole correction. Each gas is one molecule in a box, at the same cutoff. Structures were converged on r²SCAN+rVV10's own forces, to 0.03 eV/Å unless a doubt says otherwise, by our optimiser, in which a learned potential only chooses the next point. Each energy is then a single point with a search for lower electronic states, magnetic ones included. The values in HSE06-D3(BJ), rev-vdW-DF2, RPBE and ωB97M-V are such single points on r²SCAN+rVV10's structures, and not those methods' own minima or saddles. RPBE has no dispersion term, so can put a state that dispersion binds, as it does a large adsorbed molecule, far too high.", "search": "Paths were searched with the potential PET-MAD (PET-MAD-S 1.6, learned from r²SCAN without spin), with D3(BJ) added. From 2 choices of reacting atoms it relaxed 104 poses with the bonds half made, tried to climb from 16 of them to saddles, and drove the bonds from 10 other starts, and found 17 paths, repeats included. The choices were of these sorts: the molecule's H atom bonds to the surface group's H atom, and the rest of the molecule stays on the surface; the molecule's Si atom gives one of its own H atoms to the leaving group, and takes the surface's. One of the lowest paths was then tried in DFT. Each saddle has a negative curvature in DFT, and was followed down on both sides. A lower path, or another reaction altogether, may exist. Any barrier between the gas and the path's start wasn't searched for in DFT.", "zero_point_terms": "They are harmonic, from the vibrations of 10 atoms at and around the reacting bonds, with all the others held. Each is for r²SCAN+rVV10's own states, and needn't suit a method whose value is between others. ", "warnings": "The optimiser's points go through the program's interface for dynamics, which can warn of a trajectory's energy whenever the search jumps to an unrelated structure. A real change of electronic state at a given structure shows against its single point, and is then listed as a doubt."}, "known_errors": ["This sort of step hasn't been checked against measurements. Where 17 of our saddles' energies from the gas were set against experiments, mostly for small molecules on silicon and metals, r²SCAN+rVV10 was off by 0.38 eV on average (70% of their mean size), and too low in 16. On the same structures the error was 0.30 eV (55%) in rev-vdW-DF2, 0.28 eV (51%) in RPBE.", "In 94 random steps of this kind, a second search with two to four times the tries found a path more than 0.1 eV lower, or one with no barrier, in 6, where barriers averaged 1.0 eV. Six slower ones hadn't ended, and neither search can find a mechanism that wasn't among its routes.", "On our structures, mostly of non-metals, VASP's single points repeated 133 of r²SCAN+rVV10's barriers to 0.008 eV on average (1% of their mean size), and 159 reaction energies to 0.012 eV (1%). A finer k-mesh moved such values by under 0.01 eV on average (under 1%), and by 0.17 eV at most.", "Energies are electronic ones, extrapolated to no smearing, with no zero-point, thermal or entropy terms and no spin–orbit coupling. They hold for this slab and coverage, and the slab's size wasn't varied for this case."], "reacting_bonds": {"site_and_mechanism": "the molecule's H atom bonds to the surface group's H atom, and the rest of the molecule stays on the surface", "bonds_to_form": ["H128–H125"], "bonds_to_break": ["Si127–H128", "N5–H125"], "pairs_that_the_search_drew_together": ["Si127–N5"]}, "outcome": "One saddle was found on the path.", "values": [{"quantity": "barrier", "definition": "The energy of the saddle less that of the adsorbed complex. The path itself starts 0.07 eV above the latter, and no barrier between those two was calculated.", "eV": {"r²SCAN+rVV10": 0.74, "HSE06-D3(BJ)": 0.79, "rev-vdW-DF2": 0.72, "RPBE": 0.84, "ωB97M-V": 0.96}, "agreement": "The slab's 4 methods with dispersion span 0.24 eV, or 32% of r²SCAN+rVV10's value.", "zero_point_term_to_add_eV": {"r²SCAN+rVV10": -0.15}}, {"quantity": "saddle's energy from the gas", "definition": "The energy of the saddle less that of the reactants apart. It's negative where the saddle lies below the gas's level.", "eV": {"r²SCAN+rVV10": 0.3, "HSE06-D3(BJ)": 0.18, "rev-vdW-DF2": 0.39, "RPBE": 1.07, "ωB97M-V": 0.49}, "agreement": "The slab's 4 methods with dispersion agree on the sign, and span 0.31 eV, or 103% of r²SCAN+rVV10's value. RPBE, without dispersion, has the same sign as r²SCAN+rVV10.", "zero_point_term_to_add_eV": {"r²SCAN+rVV10": -0.08}}, {"quantity": "reverse barrier", "definition": "The energy of the saddle less that of the path's end.", "eV": {"r²SCAN+rVV10": 0.71, "HSE06-D3(BJ)": 0.66, "rev-vdW-DF2": 0.75, "RPBE": 0.85, "ωB97M-V": 0.92}, "agreement": "The slab's 4 methods with dispersion span 0.26 eV, or 37% of r²SCAN+rVV10's value.", "zero_point_term_to_add_eV": {"r²SCAN+rVV10": 0.0}}, {"quantity": "largest rise", "definition": "Each method's own largest rise from one state to a later one, between the reactants and the products, among the states that it calculated. In r²SCAN+rVV10 it's from the adsorbed complex to the saddle.", "eV": {"r²SCAN+rVV10": 0.74, "HSE06-D3(BJ)": 0.79, "rev-vdW-DF2": 0.72, "RPBE": 1.07, "ωB97M-V": 0.96}, "agreement": "The slab's 4 methods with dispersion span 0.24 eV, or 32% of r²SCAN+rVV10's value.", "zero_point_term_to_add_eV": {"r²SCAN+rVV10": -0.15}}, {"quantity": "adsorption energy", "definition": "The energy of the adsorbed complex less that of the reactants apart. It's negative where the gas binds, before it reacts. Only places near the reacting sites were searched.", "eV": {"r²SCAN+rVV10": -0.43, "HSE06-D3(BJ)": -0.61, "rev-vdW-DF2": -0.33, "RPBE": 0.23, "ωB97M-V": -0.47}, "agreement": "The slab's 4 methods with dispersion agree on the sign, and span 0.28 eV, or 65% of r²SCAN+rVV10's value. RPBE, without dispersion, has the opposite sign to r²SCAN+rVV10.", "zero_point_term_to_add_eV": {"r²SCAN+rVV10": 0.06}}, {"quantity": "reaction energy", "definition": "The energy of the products apart less that of the reactants apart. It's negative where the step releases energy. The surface after was relaxed from this path's end, and may not be in its lowest form.", "eV": {"r²SCAN+rVV10": -0.3, "HSE06-D3(BJ)": -0.34, "rev-vdW-DF2": -0.26, "RPBE": 0.21, "ωB97M-V": -0.31}, "agreement": "The slab's 4 methods with dispersion agree on the sign, and span 0.08 eV, or 27% of r²SCAN+rVV10's value. RPBE, without dispersion, has the opposite sign to r²SCAN+rVV10.", "zero_point_term_to_add_eV": {"r²SCAN+rVV10": -0.17}}, {"quantity": "reaction energy to the lowest product found", "definition": "The same equation's energy, to the lowest product of a separate search over sites and conformers, which a learned potential proposed and DFT relaxed. No path to that product was calculated. This case's series take this value. In it N5 is bonded to Si127, Ga18, Ga15 and Ga19; H125 is bonded to Si127; Si127 is bonded to H131, H130, H125 and N5.", "eV": {"r²SCAN+rVV10": -0.44, "HSE06-D3(BJ)": -0.5, "rev-vdW-DF2": -0.4, "RPBE": 0.07, "ωB97M-V": -0.46}, "agreement": "The slab's 4 methods with dispersion agree on the sign, and span 0.10 eV, or 23% of r²SCAN+rVV10's value. RPBE, without dispersion, has the opposite sign to r²SCAN+rVV10."}, {"quantity": "reaction energy before anything leaves", "definition": "The energy of the path's end less that of the reactants apart.", "eV": {"r²SCAN+rVV10": -0.4, "HSE06-D3(BJ)": -0.48, "rev-vdW-DF2": -0.36, "RPBE": 0.22, "ωB97M-V": -0.43}, "agreement": "The slab's 4 methods with dispersion agree on the sign, and span 0.12 eV, or 30% of r²SCAN+rVV10's value. RPBE, without dispersion, has the opposite sign to r²SCAN+rVV10.", "zero_point_term_to_add_eV": {"r²SCAN+rVV10": -0.08}}, {"quantity": "desorption energy of what leaves", "definition": "The energy of the products apart less that of the path's end. It includes the surface's relaxation afterwards, and no barrier to it was searched for.", "eV": {"r²SCAN+rVV10": 0.1, "HSE06-D3(BJ)": 0.13, "rev-vdW-DF2": 0.1, "RPBE": -0.01, "ωB97M-V": 0.12}, "agreement": "The slab's 4 methods with dispersion agree on the sign, and span 0.03 eV.", "zero_point_term_to_add_eV": {"r²SCAN+rVV10": -0.08}}], "rate_constants": {"about": "log₁₀ of rates in s⁻¹ over one saddle at one site, by harmonic transition-state theory. Each takes its method's energies, and r²SCAN+rVV10's quantum vibrations of the atoms that the zero-point terms cover, with those under 50 cm⁻¹ raised to that. The spread is that of the methods with dispersion. It isn't the whole error, since tunnelling, other paths, anharmonic motion and the other atoms' entropy are left out. None is given where a barrier is too low for the theory, or from a molecule that the method binds by under 3kT. They haven't been checked against measurements, and aren't rates of growth or etching.", "tables": [{"of": "From the gas over the saddle. It's for a free site and an ideal gas at 1 Torr, and holds while adsorbed molecules mostly desorb again. None is given where they would mostly fill the site. ", "rates": [{"celsius": 700, "log10_per_second": {"r²SCAN+rVV10": 1.1, "HSE06-D3(BJ)": 1.7, "rev-vdW-DF2": 0.6, "RPBE": -2.9, "ωB97M-V": 0.1}, "spread_in_decades": 1.6}, {"celsius": 900, "log10_per_second": {"r²SCAN+rVV10": 1.4, "HSE06-D3(BJ)": 2.0, "rev-vdW-DF2": 1.0, "RPBE": -1.9, "ωB97M-V": 0.6}, "spread_in_decades": 1.4}, {"celsius": 1100, "log10_per_second": {"r²SCAN+rVV10": 1.7, "HSE06-D3(BJ)": 2.1, "rev-vdW-DF2": 1.3, "RPBE": -1.2, "ωB97M-V": 1.0}, "spread_in_decades": 1.1}]}, {"of": "From the adsorbed complex over the saddle. The molecule can desorb instead, so this doesn't rank gases by how readily they react.", "rates": [{"celsius": 700, "log10_per_second": {"r²SCAN+rVV10": 9.3, "HSE06-D3(BJ)": 9.0, "rev-vdW-DF2": 9.4, "RPBE": null, "ωB97M-V": 8.1}, "spread_in_decades": 1.3}, {"celsius": 900, "log10_per_second": {"r²SCAN+rVV10": 9.9, "HSE06-D3(BJ)": 9.6, "rev-vdW-DF2": null, "RPBE": null, "ωB97M-V": 8.9}}, {"celsius": 1100, "log10_per_second": {"r²SCAN+rVV10": 10.3, "HSE06-D3(BJ)": 10.1, "rev-vdW-DF2": null, "RPBE": null, "ωB97M-V": 9.4}}]}]}, "states": {"about": "All of these are r²SCAN+rVV10's, unless a key names another method. An atom's number is its place in the cell, and a bonded neighbour is any atom within about 1.3 times the sum of the covalent radii, which at a saddle can be a mere contact. Energies count from the surface before the step, with any arriving gas far away. An imaginary wavenumber is from DFT's curvature along a direction that the optimiser's model gave, so its size is a lower limit. Stiff vibrations are the harmonic ones above 1300 cm⁻¹, of the atoms around the reacting bonds alone. A slab's gap and edges are those of the whole thin slab at its k-points, surface states and underside included, so they aren't the material's own. Those points omit Γ, so they can overstate even the slab's gap, and serve only to compare states. Where a molecule has no bound empty level, its LUMO is a state of its box. The dipole is the whole cell's, and is positive where its positive end is on top.", "in_order": [{"state": "the surface before the step", "is": "a minimum", "lengths_Å": {"N5–H125": 1.02}, "stiff_vibrations_per_cm": [3454], "bonded_neighbours_Å": {"N5": "H125 1.02, Ga18 1.94, Ga15 1.96, Ga19 1.96", "H125": "N5 1.02"}, "bader_charges_e": {"N5": -1.47, "H125": 0.35}, "gap_eV": {"r²SCAN+rVV10": 3.11, "HSE06-D3(BJ)": 3.84}, "band_edges_from_the_vacuum_eV": {"r²SCAN+rVV10": {"highest_filled": -4.45, "lowest_empty": -1.34}, "HSE06-D3(BJ)": {"highest_filled": -4.94, "lowest_empty": -1.1}}, "dipole_e_Å": 0.14}, {"state": "the arriving gas", "is": "a molecule of SiH₄", "lengths_Å": {"Si127–H128": 1.48}, "stiff_vibrations_per_cm": [2237, 2242, 2243, 2244], "bonded_neighbours_Å": {"Si127": "H130 1.48, H129 1.48, H128 1.48, H131 1.48", "H128": "Si127 1.48"}, "bader_charges_e": {"Si127": 2.77, "H128": -0.69}, "homo_lumo_gap_eV": {"r²SCAN+rVV10": 8.81, "HSE06-D3(BJ)": 9.0}}, {"state": "the adsorbed complex", "is": "a minimum off the path, the lowest that was found with the gas whole, which may lie at another site", "energy_eV": -0.43, "lengths_Å": {"Si127–H128": 1.5, "Si127–N1": 2.18, "Si127–Ga23": 3.36}, "stiff_vibrations_per_cm": [1935, 2078, 2087, 2088, 3446], "bonded_neighbours_Å": {"N1": "Ga15 1.91, Ga23 1.91, Ga13 1.91, Si127 2.18", "Ga23": "N1 1.91, N35 1.94, N12 1.95, N9 1.95", "Si127": "H131 1.50, H128 1.50, H130 1.50, H129 1.53, N1 2.18", "H128": "Si127 1.50"}, "bader_charges_e": {"N1": -1.71, "Ga23": 1.68, "Si127": 2.82, "H128": -0.71, "sum over the atoms from the gas": -0.06}, "gap_eV": {"r²SCAN+rVV10": 3.21, "HSE06-D3(BJ)": 4.04}, "dipole_e_Å": -0.5, "other_bonds_since_the_reactants": "N1–Si127 formed"}, {"state": "the path's start", "is": "a minimum", "energy_eV": -0.36, "lengths_Å": {"H128–H125": 2.1, "Si127–H128": 1.58, "N5–H125": 1.02, "Si127–N5": 3.75}, "other_bonds_since_the_reactants": "N1–Si127 formed"}, {"state": "the saddle", "is": "a saddle", "energy_eV": 0.3, "lengths_Å": {"H128–H125": 0.95, "Si127–H128": 1.97, "N5–H125": 1.39, "Si127–N5": 3.7}, "angles_deg": {"Si127–H128–H125": 127, "N5–H125–H128": 164}, "imaginary_wavenumber_per_cm": 878, "stiff_vibrations_per_cm": [1323, 1374, 1833, 1955, 2141, 2157], "bonded_neighbours_Å": {"N5": "Ga15 1.89, Ga18 1.89, Ga19 1.91", "H125": "H128 0.95", "Si127": "H130 1.49, H129 1.49, H131 1.53, N1 1.78", "H128": "H125 0.95"}, "bader_charges_e": {"N5": -1.57, "H125": 0.31, "Si127": 2.85, "H128": -0.44}, "gap_eV": {"r²SCAN+rVV10": 2.94, "HSE06-D3(BJ)": 3.7}, "dipole_e_Å": -0.32, "other_bonds_since_the_reactants": "N1–Si127 formed"}, {"state": "the path's end", "is": "a minimum", "energy_eV": -0.4, "lengths_Å": {"H128–H125": 0.75, "Si127–H128": 3.91, "N5–H125": 2.61, "Si127–N5": 3.61}, "stiff_vibrations_per_cm": [2147, 2182, 2208, 4273], "bonded_neighbours_Å": {"N5": "Ga15 1.85, Ga18 1.87, Ga19 1.89", "H125": "H128 0.75", "Si127": "H130 1.49, H129 1.49, H131 1.50, N1 1.74", "H128": "H125 0.75"}, "bader_charges_e": {"N5": -1.63, "H125": 0.04, "Si127": 2.89, "H128": -0.06}, "gap_eV": {"r²SCAN+rVV10": 3.0, "HSE06-D3(BJ)": 3.82}, "dipole_e_Å": -0.09, "other_bonds_since_the_reactants": "N1–Si127 formed"}, {"state": "the surface after the step", "is": "a minimum", "lengths_Å": {"Si127–N5": 3.6}, "stiff_vibrations_per_cm": [2147, 2181, 2208], "bonded_neighbours_Å": {"N5": "Ga15 1.85, Ga18 1.86, Ga19 1.89", "Si127": "H130 1.48, H129 1.49, H131 1.50, N1 1.74"}, "bader_charges_e": {"N5": -1.64, "Si127": 2.89}, "gap_eV": {"r²SCAN+rVV10": 2.99, "HSE06-D3(BJ)": 3.79}, "band_edges_from_the_vacuum_eV": {"r²SCAN+rVV10": {"highest_filled": -4.61, "lowest_empty": -1.62}, "HSE06-D3(BJ)": {"highest_filled": -5.09, "lowest_empty": -1.31}}, "dipole_e_Å": -0.06, "other_bonds_since_the_reactants": "N1–Si127 formed"}, {"state": "the leaving gas", "is": "a molecule of H₂", "lengths_Å": {"H128–H125": 0.74}, "stiff_vibrations_per_cm": [4425], "bonded_neighbours_Å": {"H125": "H128 0.74", "H128": "H125 0.74"}, "bader_charges_e": {"H125": 0.0, "H128": 0.0}, "homo_lumo_gap_eV": {"r²SCAN+rVV10": 10.91, "HSE06-D3(BJ)": 11.49}}]}, "structures": {"about": "Positions in Å of the reacting groups and the atoms that hold them, with the vacuum along +z. The slab is periodic in its plane, so two bonded atoms may be printed a cell apart. The minima and saddles are r²SCAN+rVV10's.", "the path's start": "N1 1.84 0.01 16.71; N5 1.83 3.19 16.62; Ga15 0.94 1.58 16.03; Ga18 3.67 3.18 16.01; Ga19 0.95 4.84 16.06; H125 1.88 3.12 17.64; Si127 1.82 -0.02 18.56; H128 2.57 1.37 18.56; H129 2.94 -0.68 19.33; H130 0.66 0.57 19.34; H131 1.05 -1.42 18.48", "the saddle": "N1 1.82 0.02 16.74; N5 1.85 3.16 16.65; Ga15 0.94 1.64 16.00; Ga18 3.63 3.19 16.02; Ga19 0.99 4.78 16.12; H125 2.06 2.53 17.87; Si127 1.77 -0.03 18.52; H128 2.23 1.88 18.55; H129 3.08 -0.05 19.23; H130 0.58 0.56 19.19; H131 1.39 -1.50 18.71", "the path's end": "N1 1.83 0.00 16.72; N5 1.84 3.16 16.69; Ga15 0.94 1.68 16.04; Ga18 3.59 3.19 16.05; Ga19 1.00 4.76 16.13; H125 2.94 3.39 19.05; Si127 1.83 0.02 18.46; H128 3.40 3.39 19.64; H129 3.17 0.32 19.02; H130 0.86 0.99 19.02; H131 1.44 -1.32 19.00"}, "run_times": ["relaxations with the learned potential PET-MAD and D3(BJ) (126 atoms): 21 s on 8 vCPUs (Intel Xeon).", "search for the step's paths with the learned potential PET-MAD and D3(BJ), 2 runs (131 atoms): 1,735 to 2,674 s each on 16 vCPUs (AMD EPYC).", "r²SCAN+rVV10 relaxation in our DFT code, with the learned potential PET-MAD choosing the steps, 10 runs (126 to 131 atoms): 48 to 228 s each on 16 vCPUs (AMD EPYC, AMD EPYC 9R45, Intel Xeon).", "r²SCAN+rVV10 single point in our DFT code, with a search for lower electronic states, 13 runs (126 to 131 atoms): 113 to 396 s each on 16 vCPUs (AMD EPYC, AMD EPYC 9755, Intel Xeon).", "r²SCAN+rVV10 relaxation of a molecule in our DFT code, with the learned potential PET-MAD choosing the steps, 2 runs (2 to 5 atoms): 19 to 21 s each on 8 vCPUs (AMD EPYC).", "r²SCAN+rVV10 single point of a molecule in our DFT code, with a search for lower electronic states, 2 runs (2 to 5 atoms): 20 to 26 s each on 8 vCPUs (AMD EPYC).", "r²SCAN+rVV10 search for saddles and their ends in our DFT code, with the learned potential PET-MAD choosing the steps (131 atoms): 432 s on 16 vCPUs (AMD EPYC).", "search for the lowest product with the learned potential PET-MAD and D3(BJ), 2 runs (131 atoms): 185 to 362 s each on 16 vCPUs (AMD EPYC, Intel Xeon).", "rev-vdW-DF2 single point in our DFT code, with a search for lower electronic states, 2 runs (126 to 129 atoms): 73 to 146 s each on 16 vCPUs (AMD EPYC).", "RPBE single point in our DFT code, with a search for lower electronic states, 2 runs (126 to 129 atoms): 61 to 114 s each on 16 vCPUs (AMD EPYC, AMD EPYC 9755).", "HSE06-D3(BJ) single point in our DFT code, with a search for lower electronic states (129 atoms): 22 s on one H100.", "ωB97M-V single point in our DFT code, with a search for lower electronic states (129 atoms): 58 s on one H100.", "rev-vdW-DF2 single point of a molecule in our DFT code, with a search for lower electronic states, 2 runs (2 to 5 atoms): 10 to 17 s each on 8 vCPUs (AMD EPYC, AMD EPYC 9755).", "RPBE single point of a molecule in our DFT code, with a search for lower electronic states, 2 runs (2 to 5 atoms): 6 to 10 s each on 8 vCPUs (AMD EPYC, AMD EPYC 9755).", "HSE06-D3(BJ) single point of a molecule in our DFT code, with a search for lower electronic states, 2 runs (2 to 5 atoms): 15 to 16 s each on 8 vCPUs (AMD EPYC).", "ωB97M-V single point of a molecule in our DFT code, with a search for lower electronic states, 2 runs (2 to 5 atoms): 37 to 43 s each on 8 vCPUs (AMD EPYC).", "HSE06-D3(BJ) single point in our DFT code, with a search for lower electronic states (126 atoms): 1,635 s on 16 vCPUs (AMD EPYC 9755).", "ωB97M-V single point in our DFT code, with a search for lower electronic states (126 atoms): 2,800 s on 16 vCPUs (Intel Xeon).", "rev-vdW-DF2 single points on 4 structures in our DFT code, with a search for lower electronic states (131 atoms): 615 s on 16 vCPUs (Intel Xeon).", "RPBE single points on 4 structures in our DFT code, with a search for lower electronic states (131 atoms): 557 s on 16 vCPUs (Intel Xeon).", "HSE06-D3(BJ) single points on 4 structures in our DFT code, with a search for lower electronic states (131 atoms): 7,056 s on 16 vCPUs (Intel Xeon).", "ωB97M-V single points on 4 structures in our DFT code, with a search for lower electronic states (131 atoms): 21,906 s on 16 vCPUs (Intel Xeon).", "r²SCAN+rVV10 force constants by finite differences in our DFT code, 5 runs (126 to 131 atoms): 944 to 2,528 s each on 16 vCPUs (AMD EPYC 9755, Intel Xeon).", "r²SCAN+rVV10 force constants by finite differences in our DFT code, 2 runs (2 to 5 atoms): 42 to 48 s each on 8 vCPUs (AMD EPYC, AMD EPYC 9755)."]}